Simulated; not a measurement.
{"formula": "CdSnAsP", "space_group": "R3m", "property": "optical response and colour of a metal", "method": {"name": "r²SCAN+rVV10", "program": "dft", "known_error": "In our tests on 21 metals, its reflectance near 633 nm missed the measured one by 4 percentage points in the median, but by 19 to 28 in copper, TiN and AuAl₂, and in an earlier test by 38 in VN."}, "notes": ["The spectrum is that of independent particles, without local fields or spin–orbit coupling. The free electrons' damping isn't calculated, but taken as 0.1 eV. The transitions between bands are smeared by 0.1 eV, and their lifetimes, which would smooth peaks and dips, are left out.", "A reflectance is a flat surface's at normal incidence, and the colour is that of its mirror reflection in daylight. They and ε are means over polarisations. The film is free-standing and has that mean ε, and the sunlight is AM1.5G. The sphere is far smaller than the wavelength, and a value for a range is a mean over photon energy."], "caution": "Some of these results are doubtful; see the notes after them.", "values": {"unscreened_plasma_energy_of_free_electrons_eV": null, "polarisation_of_plasmon_and_onset": "none, as they are those of the mean ε", "lowest_plasmon_eV": null, "interband_onset_eV": null, "reflectance_percent": {"450 nm": 35, "550 nm": 33, "633 nm": 35, "650 nm": 35}, "permittivity_at_633_nm": {"ε1": 11, "ε2": 7.7}, "interband_ε2": {"0.5 eV": 3.8, "0.75 eV": 2.5, "1 eV": 3.4, "1.25 eV": 5.2, "1.5 eV": 6.0, "2 eV": 7.6, "3 eV": 8.6, "5 eV": 14}, "colour_CIELAB": {"L*": 64, "a*": 3, "b*": -2, "C*": 3}, "sunlight_absorbed_by_an_opaque_piece_percent": 65, "daylight_through_a_10_nm_film_percent": 47, "width_of_hyperbolic_range_eV": 0.0, "absorption_of_a_small_sphere_in_water_um2_per_um3": {"400 to 700 nm": 6.9, "700 to 1350 nm": 2.5}, "mean_interband_ε2_from_800_to_2500_nm": 4.0}, "structure": {"cell": {"a": 4.238, "c": 20.658}, "sites": [["Cd", "3a", 0, 0, 0], ["Sn", "3a", 0, 0, 0.4784], ["As", "3a", 0, 0, 0.8662], ["P", "3a", 0, 0, 0.3597]], "relaxed_in": "r²SCAN+rVV10", "starting_structure": "a calculated one from the Alexandria database"}, "ground_state": {"method": "r²SCAN+rVV10", "program": "dft", "energy_above_hull_meV_per_atom": 48, "magnetic_order": "none"}, "notes_on_the_results": {"notes": ["In this method it is a semimetal, whose few free carriers depend on how the Fermi level is smeared. Their plasma energy comes out about 0.6 eV (0.7 across c and 0.4 along c), which is too rough to count as a value, and the plasmon gets none either.", "Up to 8 eV, the mean ε₂ of the transitions between bands has local peaks of 7.6 at 1.9 eV, 17 at 3.9 eV and 15 at 4.8 eV. It is already over 1 at 0.3 eV, the lowest energy that is looked at, so no onset is given.", "At 633 nm, depending on the polarisation, it reflects 34% across c and 37% along c, a contrast of 3 points.", "The absorption of a small sphere of it in water has no strong, clear peak between 0.5 and 5 eV, but rises to 38 μm² per μm³ by 5 eV. The sphere's plasmon needs ε₁ near −3.5 and a small ε₂.", "From 4.68 eV to 4.88 eV, ε₁ is negative for one polarisation and positive for another. But to count as hyperbolic it has to be larger in size than ε₂ in both, and no such range is 0.05 eV wide. Within that stretch it comes nearest at 4.78 eV, where ε is 1.6 + 14i across c and −1.9 + 17i along c.", "The remaining notes are on the crystal's structure and ground state.", "Another structure of this formula, one from OQMD in space group Cc, lies 46 meV per atom below the crystal.", "The ground state's bands, in r²SCAN+rVV10, touch or overlap only slightly, and that functional can close a real gap."]}, "run_times": {"this_property": ["r²SCAN+rVV10 single point with independent-particle optics (4 atoms, 500 k-points, 30 empty bands): 20 min on 4 vCPUs (AMD EPYC)."]}}